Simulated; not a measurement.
{"formula": "TiTa2Te4Se2", "space_group": "P3m1", "property": "Bader charges", "method": {"name": "r²SCAN+rVV10, with Bader's analysis of the density", "program": "our DFT code", "known_error": "In our tests on over 100 crystals, our DFT code's and VASP's mean charges of an element differed by 0.01 e in the median, and by about 0.3 e at most, in perchlorates, where our DFT code's match a calculation with all the electrons."}, "notes": ["A Bader charge is not an oxidation state: in a salt it's usually smaller, and in an alloy it also counts how the atoms share the space.", "Our own script averages the atoms' charges, and gives any maximum of the density on a bond between two like atoms of a non-metal or metalloid to those atoms.", "Electrons between the atoms, as in an electride, count as an atom's unless the density has a maximum there.", "The values leave out spin–orbit coupling.", "The remaining notes are on the crystal's structure and ground state.", "The magnetic orders were compared without spin–orbit coupling, which is strong on Ta, and can change which is lowest.", "r²SCAN+rVV10 can give a metal moments that are too large, or that the real one lacks, and can choose the wrong order."], "caution": "The crystal's structure or ground state is in some doubt; see the notes after the results.", "values": {"mean_charges_e": {"Ti": 1.67, "Ta": 1.28, "Te": -0.63, "Se": -0.87}, "mean_basin_volumes_Å3": {"Ti": 10.4, "Ta": 15.8, "Te": 33.3, "Se": 31.9}}, "structure": {"cell": {"a": 3.621, "c": 21.06}, "sites": [["Ti", "1a", 0, 0, 0], ["Ta", "1a", 0, 0, 0.345], ["Ta", "1b", "1/3", "2/3", 0.683], ["Te", "1a", 0, 0, 0.5954], ["Te", "1a", 0, 0, 0.7703], ["Te", "1b", "1/3", "2/3", 0.2575], ["Te", "1b", "1/3", "2/3", 0.4325], ["Se", "1b", "1/3", "2/3", 0.0741], ["Se", "1b", "1/3", "2/3", 0.9252]], "relaxed_in": "r²SCAN+rVV10", "starting_structure": "a calculated one from the Alexandria database"}, "ground_state": {"method": "r²SCAN+rVV10", "program": "our DFT code", "energy_above_hull_meV_per_atom": 103, "magnetic_order": "antiferromagnetic", "kind_of_order_is_decided_in_this_method": false}, "notes_on_the_results": {"notes": ["The remaining notes are on the crystal's structure and ground state.", "The magnetic order is undecided, since the lowest states are too close to rank with confidence."]}, "run_times": {"this_property": ["Our DFT code, r²SCAN+rVV10 single point with Bader charges (36 atoms, 160 k-points, spin-polarised): 23 min on 16 vCPUs (AMD EPYC)."]}}